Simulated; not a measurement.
{"formula": "CsAlCl4", "space_group": "Pnma", "property": "relaxed structure and formation energy", "method": {"name": "r²SCAN+rVV10", "program": "dft", "known_error": "On compounds with a large volume per atom in our tests, it missed measured formation enthalpies by 0.06 eV per atom and volumes by 1.7% on average. Its competing phases and elements may have used one too. Put on one zero, their energies agreed within 0.13 meV per atom in nine of ten, but about one magnetic run in fifty ended in another state."}, "notes": ["A learned potential took the relaxation's first steps, and DFT finished it. No distortion of lower symmetry was looked for, except any that an order of spins or orbitals brings, so the crystal may be unstable against one.", "The hull is built from a list of measured and predicted phases of these elements, in the same method. Most of those were relaxed by a learned potential and then loosely by DFT, which in a few left the potential's cell as it was.", "A label such as Cl1 counts that element's sites, in the structure's order.", "The formation energy is relative to bcc Cs, fcc Al and Cl₂ molecules.", "The gap of a halide in r²SCAN+rVV10 is typically 25 to 35% too narrow, by our tests."], "structure": {"cell": {"a": 11.567, "b": 6.985, "c": 9.224}, "sites": [["Cs", "4c", 0.1799, 0.25, 0.1698], ["Al", "4c", 0.0736, 0.25, 0.6935], ["Cl", "4c", 0.2226, 0.25, 0.5555], ["Cl", "4c", 0.4148, 0.25, 0.9251], ["Cl", "8d", 0.0832, 0.0032, 0.8316]], "relaxed_in": "r²SCAN+rVV10", "before_relaxation": {"source": "a measured one from the Crystallography Open Database", "space_group": "Pnma", "cell": {"a": 11.641, "b": 7.116, "c": 9.373}, "sites": [["Cs", "4c", 0.1806, 0.25, 0.1654], ["Al", "4c", 0.0702, 0.25, 0.6929], ["Cl", "4c", 0.2119, 0.25, 0.5517], ["Cl", "4c", 0.41, 0.25, 0.9104], ["Cl", "8d", 0.0874, 0.0092, 0.827]]}}, "values": {"formation_energy_eV_per_atom": -2.145, "energy_above_hull_meV_per_atom": 0, "cohesive_energy_eV_per_atom": 3.77, "band_gap_eV": 6.23, "gap_is_direct": true, "least_direct_gap_eV": 6.23, "density_g_per_cm3": 2.69, "volume_Å3_per_atom": 31.05, "magnetic_order": "none", "dimensions_of_bonding": 3, "is_polar": false, "nearest_neighbours_Å": {"Al–Cl": 2.14, "Cs–Cl": 3.52}, "neighbours": {"Cs": "12 Cl (10 at 3.52 to 3.82 and 2 at 4.35 Å) [1 more Cl at 4.83 Å]", "Al": "4 Cl (2 at 2.14 and 2 at 2.15 Å) [AlCl₄ tetrahedron]", "Cl1": "1 Al at 2.14 Å and 3 Cs (1 at 3.59 and 2 at 3.82 Å)", "Cl2": "1 Al at 2.14 Å and 3 Cs (1 at 3.53 and 2 at 4.35 Å)", "Cl3": "1 Al at 2.15 Å and 3 Cs (1 at 3.52, 1 at 3.59 and 1 at 3.74 Å)"}, "lowest_mixture_of_other_formulas": [{"formula": "Cs3Al2Cl9", "space_group": "R-3c", "share_of_atoms": 0.778, "formation_energy_eV_per_atom": -2.161, "structure_is_by_analogy": true}, {"formula": "AlCl3", "space_group": "C2/m", "share_of_atoms": 0.222, "formation_energy_eV_per_atom": -1.856, "structure_is_from": "the Materials Project"}], "energy_above_that_mixture_meV_per_atom": -51}, "measured": ["Measured at an unlisted temperature: a = 11.641 Å, b = 7.116 Å and c = 9.373 Å (Mairesse et al., Acta Crystallographica B, 1979; COD 1004044). The relaxed volume is 4.0% smaller. In the measured cell, the relaxed fractional coordinates put every atom within 0.15 Å of its measured place.", "Measured: volume 32.35 Å³/atom (diffraction)."], "notes_on_the_results": {"notes": ["Another structure of this formula, one built by analogy in space group P2_1/c, is level with the crystal, and has nearly the same volume.", "No moments survive from a start with parallel spins.", "The band gap is direct, at Γ."]}, "run_times": {"relaxation_and_ground_state": ["The learned potential PET-MAD, first guess at the structure, which DFT may not use (24 atoms): 14 s on 4 vCPUs (AMD EPYC).", "r²SCAN+rVV10 single point (24 atoms, 12 k-points, spin-polarised): 22 s on 4 vCPUs (AMD EPYC).", "r²SCAN+rVV10 single point (24 atoms, 48 k-points): 9 s on 16 vCPUs (AMD EPYC).", "r²SCAN+rVV10 relaxation (24 atoms, 12 k-points, 8 steps): 14 s on 16 vCPUs (AMD EPYC).", "r²SCAN+rVV10 single point with band energies, 2 runs (24 atoms, 18 k-points): 9 s (bands at 4 k-points) and 14 s (bands at 44 k-points) on 16 vCPUs (AMD EPYC).", "Together these used 15 vCPU-minutes."]}}